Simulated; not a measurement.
{"formula": "CuSbS2", "space_group": "Pnma", "property": "the optical frequencies, with the atoms that move in each", "method": {"name": "lattice dynamics at Γ, starting from the crystal as relaxed in BEEF-vdW", "program": "VASP 6.6.1", "run_in": "BEEF-vdW", "as_run": ["VASP calculated the vibrations at Γ from displacements in BEEF-vdW, for the relaxed crystal."], "in_general": "The harmonic frequencies at the zone centre of the primitive cell are calculated in the ground state's own method and magnetic order, for a metal or an insulator. They leave out the longitudinal shift, anharmonicity and the rest of the zone, so they can't show that a crystal is stable. Against 15 or more crystals' measurements, r²SCAN's and HSE06's highest frequency was typically 2 or 3% off, more if soft. Our DFT code gives the force constants, or VASP the forces on displaced atoms, from which our own scripts take them. The scripts impose the crystal's symmetry and the acoustic sum rule, and find the modes."}, "notes": ["VASP calculated the vibrations at Γ from displacements in BEEF-vdW, for the relaxed crystal."], "values": {"lowest_optical_vibration_at_Γ_in_cm⁻¹": 33, "highest_vibration_at_Γ_without_the_longitudinal_shift_in_cm⁻¹": 316}, "structure": {"cell": {"a": 6.19, "b": 3.863, "c": 14.859}, "sites": [["Cu", "4c", 0.2558, 0.25, 0.1724], ["Sb", "4c", 0.2617, 0.25, 0.9317], ["S", "4c", 0.1311, 0.25, 0.3217], ["S", "4c", 0.3706, 0.25, 0.5989]], "relaxed_in": "BEEF-vdW", "starting_structure": "a measured one from the Crystallography Open Database"}, "notes_on_the_results": {"notes": ["Optical vibrations at Γ in cm⁻¹, each with the element that has the largest share of its kinetic energy: 33 (76% Sb), 35 (74% Sb), 41 (47% Cu), 42 (83% Sb), 42 (62% Sb), 49 (64% Sb), 59 (78% Cu), 59 (51% Cu), 60 (73% Cu), 63 (74% Cu), 66 (48% Sb), 68 (42% Sb), 77 (71% Cu), 89 (61% Sb), 94 (74% Sb), 109 (72% Cu), 116 (68% Cu), 119 (72% Cu), 120 (80% Cu), 129 (41% Cu), 130 (58% Cu), 148 (58% S), 157 (76% S), 158 (90% S), 164 (86% S), 181 (73% S), 188 (88% S), 192 (87% S), 208 (82% S), 213 (89% S), 222 (80% S), 222 (84% S), 223 (92% S), 225 (82% S), 227 (84% S), 253 (89% S), 254 (88% S), 276 (87% S), 278 (85% S), 294 (86% S), 295 (88% S), 309 (90% S), 311 (85% S), 311 (90% S), 316 (87% S). In a polar crystal these are the transverse frequencies.", "Each element's frequency in cm⁻¹, if one of its atoms moved in every primitive cell, all in step, with the other atoms held, as a root mean square over sites and directions: Cu 110, Sb 121 and S 224. That leaves out the forces between an atom and its own copies, the nearest 3.9 Å away, so an atom that moved alone could be far faster. The root mean square of all the frequencies at Γ, with the three acoustic ones as zero, is 179 cm⁻¹."]}, "run_times": {"this_calculation": ["VASP, BEEF-vdW forces in one displaced cell for Γ phonons, 32 runs (16 atoms): from 3.4 min (80 k-points) to 19 min (264 k-points) on 16 vCPUs, summing to 5.0 h."]}}